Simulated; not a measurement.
{"material": "amorphous Si₆₆Zr₁₉La₁₅ oxynitride with 35% N", "nominal_atomic_percent": {"La": 5.69, "N": 21.73, "O": 40.36, "Si": 25.02, "Zr": 7.2}, "how_its_cells_were_made": "The learned potential PET-MAD-S 1.6 cooled 6 melts of about 100 atoms (starting temperature 3500 to 4100 K) at 77 to 91 K/ps, with its pressure corrected to DFT's, to 45% of their starting temperature, and then to 300 K in a few ps. VASP, in r²SCAN+rVV10 without spin, then relaxed each glass's atoms and volume at 0 K. Springs kept the hot anions from pairing. So fast a quench leaves more disorder than a real glass has, and the composition may really crystallise or unmix.", "cell": "Number 5 of 6. One cell's values scatter about the glass's.", "atoms_in_the_cell": {"La": 6, "N": 22, "O": 40, "Si": 25, "Zr": 7}, "structure": {"method": "A learned potential's quench, last relaxed in r²SCAN+rVV10 by our DFT code.", "cubic_cell_side_angstrom": 10.877, "positions_angstrom": {"La": [[3.45, 3.69, 1.18], [6.52, 4.86, 3.58], [8.85, 5.98, 10.06], [7.92, 7.18, 6.73], [3.6, 10.52, 5.05], [7.52, 2.45, 0.61]], "N": [[10.25, 5.57, 1.1], [9.86, 9.98, 7.34], [6.18, 10.36, 10.33], [2.46, 6.06, 8.3], [6.48, 7.25, 4.5], [0.74, 3.3, 2.06], [4.2, 5.78, 4.32], [5.02, 3.25, 4.68], [9.42, 1.99, 7.99], [6.22, 8.34, 1.8], [3.47, 1.7, 2.86], [5.11, 2.15, 7.6], [1.58, 0.25, 2.18], [8.95, 9.26, 9.94], [9.77, 3.45, 10.43], [3.2, 4.31, 6.5], [0.02, 5.68, 3.73], [0.25, 4.92, 6.7], [2.87, 0.28, 8.57], [1.57, 4.35, 10.6], [5.68, 0.69, 4.18], [3.11, 1.57, 0.12]], "O": [[8.22, 0.65, 5.9], [7.85, 3.13, 5.19], [9.49, 0.88, 10.61], [8.3, 5.02, 7.95], [7.84, 9.43, 3.77], [2.92, 1.74, 6.01], [1.17, 0.24, 4.88], [8.43, 1.48, 3.16], [10.25, 7.66, 5.56], [6.27, 6.1, 9.63], [1.1, 8.72, 3.47], [9.81, 7.41, 8.33], [4.67, 8.08, 10.82], [7.54, 0.11, 8.34], [10.41, 2.62, 4.65], [8.8, 4.08, 2.95], [10.65, 9.49, 1.1], [8.28, 10.51, 1.49], [4.03, 5.24, 10.02], [4.26, 10.34, 1.42], [5.91, 2.81, 2.29], [8.38, 6.82, 2.78], [5.17, 5.71, 1.32], [10.12, 10.41, 3.46], [9.0, 5.49, 5.43], [3.61, 8.75, 8.47], [5.36, 10.56, 6.66], [0.75, 1.56, 9.49], [0.87, 9.2, 9.16], [1.76, 9.35, 6.72], [2.77, 3.04, 8.66], [5.23, 6.77, 6.8], [3.62, 7.77, 2.25], [2.23, 3.85, 4.1], [3.83, 8.21, 4.95], [6.78, 8.41, 8.46], [2.25, 5.6, 2.32], [1.7, 6.47, 5.55], [7.37, 4.82, 0.66], [5.59, 3.4, 10.59]], "Si": [[8.56, 10.71, 3.09], [1.9, 5.42, 6.83], [3.1, 0.64, 1.52], [2.34, 1.58, 9.54], [8.85, 0.49, 7.37], [7.36, 9.65, 9.31], [3.57, 2.74, 7.12], [0.14, 4.11, 0.57], [5.03, 2.04, 3.45], [3.7, 4.28, 4.9], [2.56, 4.79, 9.39], [0.54, 9.89, 2.49], [4.94, 7.05, 5.2], [4.87, 7.31, 1.41], [8.96, 2.79, 4.02], [9.42, 10.25, 0.34], [7.21, 8.02, 3.19], [5.42, 9.49, 0.65], [10.64, 6.04, 5.42], [9.57, 5.64, 2.6], [10.11, 2.05, 9.55], [1.17, 4.63, 3.02], [2.22, 9.6, 8.28], [10.18, 8.93, 8.68], [5.89, 4.99, 10.74]], "Zr": [[4.52, 6.98, 8.72], [6.32, 1.5, 5.87], [4.97, 0.28, 8.46], [2.44, 7.13, 3.68], [1.38, 1.83, 3.71], [9.34, 3.87, 6.82], [0.13, 9.57, 5.61]]}}, "density": {"method": "The volume that VASP's r²SCAN+rVV10 gave after the learned potential's quench.", "known_error": "It was 4% from the measured density (root mean square) in 45 oxide glasses and dense films.", "g_per_cm3": 4.03}, "thermal_conductivity": {"method": "Calculated by the harmonic theory of Allen and Feldman, in r²SCAN+rVV10 without spin, by our plane-wave PAW DFT code. That relaxed the cell's atoms again at its volume, to 0.003 eV/Å, and found its force constants by perturbation theory, at 500 eV and Γ. They were interpolated to 4×4×4 wavevectors, with the long-ranged forces of the Born charges. A mode's diffusivity sums its couplings to the others by the heat flux, and we gave that sum's delta function a Gaussian's standard deviation of 1.4 meV, which is four spacings of the lower half of the modes. The modes have Bose–Einstein statistics, and the structure is frozen at every temperature. Anharmonicity, the long free paths of sound waves, any electrons' heat and a film's interfaces are left out.", "known_error": "It usually reads low, and it failed its check on films. For about 55 bulk oxide glasses at room temperature, it gave a median 0.8 of the measured value, and 0.65 to 1.1 for eight in ten. About a quarter of those were measured as diffusivities, which we multiplied by our own heat capacities. For 19 oxide and nitride films the median was 0.8 too, but that range was 0.5 to 1.6, and it predicted the changes between one laboratory's films no better than assuming none. In–Zn and In–Ga–Zn oxides read 0.45 to 0.75, and no oxide of Hf or Zr could be checked. Other temperatures are nearly unchecked, and the cold values can be much lower still, as Si₃N₄'s was at 100 K.", "at_300_k_w_per_m_k": 0.827, "along_x_y_and_z_at_300_k_w_per_m_k": [0.85, 0.786, 0.847], "by_temperature_w_per_m_k": {"100 K": 0.376, "150 K": 0.545, "200 K": 0.669, "250 K": 0.76, "300 K": 0.827, "400 K": 0.918, "500 K": 0.972, "600 K": 1.01}}, "dielectric_response": {"method": "Perturbation theory in r²SCAN+rVV10 by our DFT code, on a shifted 2×2×2 mesh, with the ions' part from the harmonic modes at Γ. One soft mode can dominate that part in a cell.", "known_error": "These weren't themselves checked against measurements. In 356 oxide cells both constants were a median 2% above those of a method in VASP, whose static constant erred by about 25% against measured oxides. That one was 1.6 to 1.8 times too high for five of nine films with much La or Zr, and only 0.4 to 0.6 of the four highest measured constants, those of Nb₂O₅, SrTa₂O₆, LaLuO₃ and a bismuth borate.", "electronic_dielectric_constant": 3.78, "static_dielectric_constant": 12.9, "mean_born_charges_e": {"La": 4.0, "N": -2.46, "O": -2.15, "Si": 3.34, "Zr": 4.69}}, "run_times": ["r²SCAN+rVV10 relaxation, perturbation theory with a field and Allen–Feldman sums in our DFT code (100 atoms): 436 s on 16 vCPUs (AMD EPYC)."]}